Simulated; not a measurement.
{"formula": "NaAlF4", "space_group": "Cmcm", "property": "phonon spectrum", "method": {"name": "harmonic phonons by finite displacements in r²SCAN", "program": "Our DFT code for the forces and phonopy 4.13 for the interpolation, with our own scripts for the force constants and sums", "known_error": "In our tests of r²SCAN, 11 of 136 crystals with a measured structure had an imaginary mode, and in 7 crystals whose lowest mode was at 20i to 73i cm⁻¹, VASP's lay within 9 cm⁻¹ of it."}, "notes": ["The force constants are from frozen waves at 6 distinct wavevectors, on a superlattice that is at least 7 Å across.", "The LO–TO splitting is from Born charges and ε∞ found by perturbation theory in our DFT code with r²SCAN.", "The optical frequencies at Γ are without the shift of the longitudinal modes.", "The zone's boundary is listed only where a wave doubles the cell.", "The dispersion's lines are in the reciprocal axes of the conventional cell, and run from Γ up to the wave that doubles the primitive cell. A point with * is interpolated, which is least sure for the lowest branches, and can make a real mode imaginary. At ζ = 0 the longitudinal modes have their shift for that direction. On a superlattice under 10 Å across, a low mode with * can be off by half or more, as one was in our test of HfVGe.", "A negative frequency is an imaginary one.", "Wavevectors q are in the reciprocal axes of the conventional cell. After ≡ comes the shortest equivalent one.", "The remaining notes are on the crystal's structure and ground state.", "The gap of a halide in r²SCAN is typically 25 to 35% too narrow, by our tests."], "caution": "Some of these results are doubtful; see the notes after them.", "values": {"has_imaginary_modes": true, "most_imaginary_frequency_cm-1": -41, "most_imaginary_at": "q = (1/2, 1/2, 0)", "highest_frequency_cm-1": 752, "optical_frequencies_at_gamma_cm-1": [21, 131, 159, 169, 173, 176, 184, 208, 219, 221, 222, 224, 233, 237, 244, 256, 271, 307, 329, 339, 344, 363, 396, 401, 444, 464, 587, 607, 614, 632, 638, 653, 689], "highest_longitudinal_frequency_at_gamma_cm-1": 752, "frequencies_at_zone_boundary_cm-1": {"q = (1/2, 1/2, 0)": [-41, 43, 71, 119, 126, 142, 147, 165, 173, 179, 180, 210, 224, 237, 247, 275, 282, 315, 316, 335, 344, 355, 356, 357, 378, 419, 461, 469, 560, 580, 593, 596, 607, 613, 668, 688], "q = (1/2, 1/2, 1/2)": [6, 6, 122, 122, 140, 140, 170, 170, 193, 193, 218, 218, 242, 242, 261, 261, 270, 270, 324, 324, 348, 348, 359, 359, 396, 396, 470, 470, 574, 574, 595, 595, 605, 605, 678, 678], "q = (1, 0, 0) ≡ (0, 1, 0)": [41, 66, 93, 96, 104, 105, 166, 172, 187, 200, 206, 216, 219, 227, 231, 234, 236, 238, 259, 274, 326, 327, 346, 348, 360, 393, 423, 451, 477, 594, 602, 618, 632, 638, 689, 751], "q = (1, 0, 1/2) ≡ (0, 1, 1/2)": [106, 106, 120, 120, 152, 152, 155, 155, 175, 175, 206, 206, 215, 215, 244, 244, 253, 253, 271, 271, 305, 305, 333, 333, 391, 391, 428, 428, 558, 558, 615, 615, 635, 635, 691, 691], "q = (0, 0, 1/2)": [107, 107, 127, 127, 146, 146, 148, 148, 175, 175, 192, 192, 220, 220, 246, 246, 251, 251, 273, 273, 304, 304, 333, 333, 387, 387, 438, 438, 553, 553, 616, 616, 635, 635, 700, 700]}, "dispersion_cm-1": {"(ζ, 0, 0)": {"ζ = 0": [0, 0, 0, 21, 131, 159, 169, 176, 179, 184, 208, 219, 221, 222, 224, 233, 237, 244, 256, 273, 307, 329, 339, 363, 396, 401, 444, 445, 464, 587, 607, 614, 632, 653, 689, 745], "ζ = 1/2*": [-40, 49, 70, 112, 119, 149, 153, 160, 172, 180, 187, 206, 226, 233, 248, 271, 289, 310, 321, 331, 345, 353, 358, 360, 378, 419, 461, 469, 561, 576, 593, 600, 607, 612, 668, 688], "ζ = 1": [41, 66, 93, 96, 104, 105, 166, 172, 187, 200, 206, 216, 219, 227, 231, 234, 236, 238, 259, 274, 326, 327, 346, 348, 360, 393, 423, 451, 477, 594, 602, 618, 632, 638, 689, 751]}, "(0, ζ, 0)": {"ζ = 0": [0, 0, 0, 21, 131, 159, 169, 173, 184, 208, 214, 219, 221, 222, 224, 237, 244, 249, 256, 271, 307, 329, 339, 344, 368, 401, 429, 444, 464, 604, 607, 614, 632, 638, 689, 752], "ζ = 1/2*": [29, 39, 54, 66, 116, 136, 170, 181, 193, 197, 205, 218, 222, 223, 227, 238, 239, 242, 258, 272, 317, 327, 343, 345, 365, 397, 425, 448, 470, 601, 603, 616, 632, 638, 689, 751], "ζ = 1": [41, 66, 93, 96, 104, 105, 166, 172, 187, 200, 206, 216, 219, 227, 231, 234, 236, 238, 259, 274, 326, 327, 346, 348, 360, 393, 423, 451, 477, 594, 602, 618, 632, 638, 689, 751]}, "(0, 0, ζ)": {"ζ = 0": [0, 0, 0, 28, 131, 159, 169, 173, 176, 206, 208, 219, 221, 222, 224, 233, 244, 253, 256, 271, 307, 329, 344, 363, 368, 396, 401, 444, 478, 587, 614, 632, 638, 653, 689, 732], "ζ = 1/4*": [55, 67, 89, 101, 132, 160, 161, 164, 186, 192, 197, 202, 213, 219, 231, 236, 252, 254, 267, 270, 301, 328, 341, 342, 380, 384, 427, 438, 505, 570, 626, 633, 637, 660, 662, 725], "ζ = 1/2": [107, 107, 127, 127, 146, 146, 148, 148, 175, 175, 192, 192, 220, 220, 246, 246, 251, 251, 273, 273, 304, 304, 333, 333, 387, 387, 438, 438, 553, 553, 616, 616, 635, 635, 700, 700]}}, "density_of_states": {"bin_width_cm-1": 40, "percent_of_modes": [1, 3, 6, 10, 11, 11, 9, 6, 8, 5, 5, 3, 1, 3, 4, 7, 2, 4, 1], "percent_imaginary": 0.3}, "mean_frequency_cm-1": null, "zero_point_energy_meV_per_atom": null, "vibrational_entropy_J_per_K_mol_atoms": null, "isochoric_heat_capacity_J_per_K_mol_atoms": null}, "structure": {"cell": {"a": 3.622, "b": 14.913, "c": 5.251}, "sites": [["Na", "4c", 0, 0.3046, 0.25], ["Al", "4c", 0, 0.0852, 0.25], ["F", "4a", 0, 0, 0], ["F", "4c", 0, 0.581, 0.25], ["F", "8f", 0, 0.1701, 0.487]], "relaxed_in": "r²SCAN", "starting_structure": "a measured one from the Crystallography Open Database"}, "ground_state": {"method": "r²SCAN", "program": "our DFT code", "energy_above_hull_meV_per_atom": 2, "magnetic_order": "none"}, "notes_on_the_results": {"notes": ["There are imaginary modes at 1 of the 6 wavevectors that were calculated. The lowest calculated mode is 41i cm⁻¹ at q = (1/2, 1/2, 0). It has 95% of its kinetic energy on F. F moves furthest. So the crystal would distort at 0 K, unless zero-point motion prevents it. Heat can make such a structure stable, which harmonic phonons can't show.", "The sums over the modes don't count as values, since they need every mode to be real. With every imaginary mode, which is 0.3% of all, taken as a real one of the same size, the sums over the zone give a mean frequency of 328 cm⁻¹, a zero-point energy of 61.0 meV per atom, and at 298 K an entropy of 21.0 and a heat capacity of 19.8 J/(K·mol of atoms)."]}, "run_times": {"this_property": ["Our DFT code, r²SCAN single point, 15 runs (12 atoms, 120 k-points): 12 to 20 s each on 4 vCPUs (AMD EPYC), summing to 4.1 min.", "Our DFT code, r²SCAN single point, 41 runs (24 atoms, 60 k-points): 7 to 12 s each on 16 vCPUs (AMD EPYC), summing to 6.5 min.", "Our DFT code, r²SCAN DFPT permittivity and Born charges with their ground state (12 atoms, 80 k-points, further k-points of its own for the field's response): 9 s on 16 vCPUs (AMD EPYC).", "phonopy, phonon spectrum and thermal properties from given force constants (12 atoms): 11 s on 4 vCPUs (Intel Xeon).", "phonopy, phonon density of states from given force constants (12 atoms): 4 s on 4 vCPUs (Intel Xeon).", "phonopy, phonon dispersion from given force constants (12 atoms): 1 s on 4 vCPUs (AMD EPYC).", "Together these used 2.1 vCPU-hours."]}}